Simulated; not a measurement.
{"material": "ZnO with uncompensated vacancies on 2.08% of the O sites, stress-free", "series": ["ZnO with n uncompensated anion vacancies, in a cell of 48 formula units, stress-free: the number n changes"], "method": "Plane-wave PAW DFT in our DFT code, with static nuclei, in a neutral periodic cell of 48 formula units, Zn48O47. Structures were searched with the learned potential PET-MAD, which also proposed the steps, and relaxed on r²SCAN+rVV10's forces at the k-point (¼, ¼, ¼). Values in r²SCAN, PBEsol and LDA are each relaxed again in that functional, on its own lattice, and HSE06's are single points on the r²SCAN+rVV10 structures. Energies, gaps and charges are taken on four k-points that include Γ, after a search for lower electronic states, which also tries spin in the main method, and in the others if the gap is narrow. A gap is between the last filled and the first empty level there, a defect's included. The smooth cutoff is centred at 570 eV, or 510 eV in HSE06. The cell's size and c/a are free, and it keeps its hexagonal or cubic shape. Coordinations are Hoppe's effective ones, with their weighted bond lengths. Uncompensated vacancies were put in one at a time, and r²SCAN+rVV10 tried each on every distinct site of each stress-free phase. The layered structure is the wurtzite's own cell, relaxed with each column's mean buckling held at zero, so it needn't be a minimum. Two cells' levels are lined up by the mean electrostatic potential at their O atoms. There is no vibrational, surface or interface energy.", "known_errors": ["The checks against measurements give mean differences, for r²SCAN+rVV10 unless another method is named. Our marks were set beforehand. A value's is in brackets, and changes between compositions or stresses have to be within 50% of their size, with 80% going the right way.", "The lattice constant a, against AlScN and GaScN films: 0.8% off on 13 values (mark 1%); the changes are 31% off; 9 of 9 go the right way. This met our marks.", "The ratio c/a, against AlScN, AlBN, GaScN and ZnMgO films: 0.9% off on 20 values (mark 1.5%); the changes are 33% off; 12 of 12 go the right way. This met our marks.", "The HSE06 gap, against AlScN, AlBN, AlYN and ZnMgO films: 12% off on 13 values (mark 10%); the changes are 39% off; 7 of 8 go the right way. This missed our marks.", "The dopant's share past which rock salt is lower than wurtzite, against where it first appears in films: 33% off on 4 values (mark 25%). This missed our marks. It's 49% against 35 to 40% in AlScN, 37% against 58% in ZnMgO, and 19% against 30% in AlCrN.", "Other dopants weren't checked, nor the effects of vacancies or strain.", "VASP's r²SCAN+rVV10 differs by 1% on 7 energies (of 339 meV per formula unit on average).", "In undoped crystals, on 33 energies (of 350 meV per formula unit on average), the differences from the RPA are 3% for r²SCAN+rVV10, 5% for r²SCAN, 9% for PBEsol, 6% for LDA and 4% for HSE06.", "A doped cell's stress-free phases are searched twice, the second time harder. So a lower form may remain.", "Another quasi-random arrangement of the dopants changed 36 energies between phases by 5% on average, and 27 meV per formula unit at most."], "energy_over_the_wurtzite_phase_meV_per_formula_unit": {"layered hexagonal (held flat)": {"r²SCAN+rVV10": 110.8, "r²SCAN": 121.1, "PBEsol": 122.7, "LDA": 126.6, "HSE06": 131.9, "methods_agree_on_the_sign": "yes"}, "rock salt": {"r²SCAN+rVV10": 165.1, "r²SCAN": 217.0, "PBEsol": 230.0, "LDA": 226.0, "HSE06": 270.5, "methods_agree_on_the_sign": "yes"}, "zinc blende": {"r²SCAN+rVV10": 15.6, "r²SCAN": 16.2, "PBEsol": 12.2, "LDA": 11.2, "HSE06": 21.7, "methods_agree_on_the_sign": "yes"}}, "lowest_of_these": {"r²SCAN+rVV10": "wurtzite", "r²SCAN": "wurtzite", "PBEsol": "wurtzite", "LDA": "wurtzite", "HSE06": "wurtzite"}, "changes": {"from": "ZnO, stress-free", "the layered hexagonal (held flat) phase's energy over the wurtzite phase's, in meV per formula unit": {"r²SCAN+rVV10": 3.2, "r²SCAN": 2.3, "PBEsol": 1.0, "LDA": 2.2, "HSE06": 0.7, "methods_agree_on_the_sign": "too close to tell"}, "the rock salt phase's energy over the wurtzite phase's, in meV per formula unit": {"r²SCAN+rVV10": 13.4, "r²SCAN": 11.1, "PBEsol": 5.8, "LDA": 9.3, "HSE06": 7.1, "methods_agree_on_the_sign": "yes"}, "the zinc blende phase's energy over the wurtzite phase's, in meV per formula unit": {"r²SCAN+rVV10": -1.8, "r²SCAN": -1.8, "PBEsol": -1.8, "LDA": -2.0, "HSE06": -1.2, "methods_agree_on_the_sign": "too close to tell"}, "the wurtzite phase's gap, in eV": {"r²SCAN+rVV10": 0.39, "r²SCAN": 0.34, "PBEsol": 0.49, "LDA": 0.5, "HSE06": -0.08, "methods_agree_on_the_sign": "no"}, "the wurtzite phase's last filled and first empty levels, in eV": {"HSE06": [0.47, 0.39]}}, "phases": {"wurtzite": {"search": "The last vacancy had 1 distinct site, and r²SCAN+rVV10 refined 1.", "r²SCAN+rVV10": {"a_A": 3.215, "c_A": 5.181, "c_over_a": 1.611, "mean_u": 0.3794, "least_and_most_buckling_of_a_column_A": [0.62, 0.77], "volume_per_cation_site_A3": 23.19, "by_element": {"Zn": {"coordination": 3.9, "bond_A": 1.967, "bader_charge_e": 1.26}, "O": {"coordination": 4.0, "bond_A": 1.967, "bader_charge_e": -1.29}}}, "r²SCAN": {"a_A": 3.225, "c_A": 5.197}, "PBEsol": {"a_A": 3.219, "c_A": 5.197}, "LDA": {"a_A": 3.177, "c_A": 5.136}, "gap_eV": {"r²SCAN+rVV10": 1.6, "r²SCAN": 1.6, "PBEsol": 1.21, "LDA": 1.31, "HSE06": 2.49}, "lowest_sites_found": [{"what": "anion vacancy", "bonded_sites": ["Zn", "Zn", "Zn", "Zn"]}]}, "layered hexagonal (held flat)": {"r²SCAN+rVV10": {"a_A": 3.4, "c_A": 4.453, "c_over_a": 1.31, "mean_u": 0.5, "least_and_most_buckling_of_a_column_A": [0.0, 0.0], "volume_per_cation_site_A3": 22.29, "by_element": {"Zn": {"coordination": 4.3, "bond_A": 2.024, "bader_charge_e": 1.28}, "O": {"coordination": 4.4, "bond_A": 2.022, "bader_charge_e": -1.31}}}, "r²SCAN": {"a_A": 3.406, "c_A": 4.482}, "PBEsol": {"a_A": 3.398, "c_A": 4.491}, "LDA": {"a_A": 3.359, "c_A": 4.427}, "gap_eV": {"r²SCAN+rVV10": 1.31, "r²SCAN": 1.32, "PBEsol": 0.98, "LDA": 1.08, "HSE06": 2.05}, "last_filled_and_first_empty_levels'_shifts_from_the_wurtzite_phase_eV": {"HSE06": [0.57, 0.13]}}, "rock salt": {"search": "The last vacancy had 1 distinct site, and r²SCAN+rVV10 refined 1.", "r²SCAN+rVV10": {"a_A": 4.252, "volume_per_cation_site_A3": 19.21, "by_element": {"Zn": {"coordination": 5.9, "bond_A": 2.127, "bader_charge_e": 1.31}, "O": {"coordination": 6.0, "bond_A": 2.127, "bader_charge_e": -1.33}}}, "r²SCAN": {"a_A": 4.265}, "PBEsol": {"a_A": 4.263}, "LDA": {"a_A": 4.21}, "gap_eV": {"r²SCAN+rVV10": 1.14, "r²SCAN": 1.11, "PBEsol": 0.78, "LDA": 0.91, "HSE06": 1.63}, "last_filled_and_first_empty_levels'_shifts_from_the_wurtzite_phase_eV": {"HSE06": [1.4, 0.55]}, "lowest_sites_found": [{"what": "anion vacancy", "bonded_sites": ["Zn", "Zn", "Zn", "Zn", "Zn", "Zn"]}]}, "zinc blende": {"search": "The last vacancy had 1 distinct site, and r²SCAN+rVV10 refined 1.", "r²SCAN+rVV10": {"a_A": 4.524, "volume_per_cation_site_A3": 23.15, "by_element": {"Zn": {"coordination": 3.9, "bond_A": 1.966, "bader_charge_e": 1.25}, "O": {"coordination": 4.0, "bond_A": 1.966, "bader_charge_e": -1.28}}}, "r²SCAN": {"a_A": 4.538}, "PBEsol": {"a_A": 4.533}, "LDA": {"a_A": 4.475}, "gap_eV": {"r²SCAN+rVV10": 1.52, "r²SCAN": 1.53, "PBEsol": 1.14, "LDA": 1.24, "HSE06": 2.41}, "last_filled_and_first_empty_levels'_shifts_from_the_wurtzite_phase_eV": {"HSE06": [-0.04, -0.11]}, "lowest_sites_found": [{"what": "anion vacancy", "bonded_sites": ["Zn", "Zn", "Zn", "Zn"]}]}}, "r²SCAN+rVV10_structure_of_the_wurtzite_phase": {"cell_A": [[9.646, 0.0, 0.0], [0.0, 11.138, 0.0], [0.0, 0.0, 10.362]], "fractional_positions": {"Zn": "0.0000 0.0000 0.0262; 0.1664 0.2488 0.0008; 0.0001 0.1449 0.2422; 0.1646 0.4129 0.2497; 0.0001 0.9999 0.5025; 0.1641 0.2482 0.4983; 0.0001 0.1648 0.7549; 0.1665 0.4156 0.7493; 0.9999 0.4999 0.9993; 0.1657 0.7509 0.0007; 0.9999 0.6672 0.2503; 0.1477 0.9274 0.2424; 0.9999 0.5002 0.4998; 0.1663 0.7528 0.4983; 0.0000 0.6676 0.7486; 0.1654 0.9178 0.7550; 0.3333 0.0001 0.0009; 0.4999 0.2505 0.9993; 0.3331 0.1661 0.2504; 0.4998 0.4187 0.2492; 0.3316 0.9989 0.4982; 0.4999 0.2504 0.4999; 0.3329 0.1663 0.7488; 0.5001 0.4173 0.7499; 0.3322 0.5004 0.0003; 0.5000 0.7498 0.9995; 0.3303 0.6695 0.2494; 0.5000 0.9167 0.2496; 0.3324 0.5001 0.4991; 0.5000 0.7496 0.4995; 0.3324 0.6672 0.7491; 0.5003 0.9170 0.7488; 0.6669 0.0001 0.0010; 0.8335 0.2487 0.0008; 0.6666 0.1663 0.2504; 0.8354 0.4128 0.2496; 0.6685 0.9989 0.4980; 0.8357 0.2481 0.4982; 0.6673 0.1663 0.7488; 0.8336 0.4156 0.7493; 0.6676 0.5003 0.0003; 0.8343 0.7509 0.0008; 0.6694 0.6692 0.2493; 0.8522 0.9272 0.2424; 0.6674 0.5001 0.4990; 0.8336 0.7528 0.4982; 0.6678 0.6671 0.7492; 0.8348 0.9178 0.7549", "O": "0.1620 0.2448 0.1910; 0.9999 0.1637 0.4329; 0.1660 0.4156 0.4396; 0.0002 0.9999 0.6901; 0.1648 0.2486 0.6891; 0.9999 0.1613 0.9448; 0.1664 0.4152 0.9397; 0.9999 0.5005 0.1894; 0.1640 0.7564 0.1908; 0.0000 0.6670 0.4401; 0.1644 0.9183 0.4331; 0.0001 0.5004 0.6900; 0.1666 0.7523 0.6891; 0.0000 0.6667 0.9391; 0.1618 0.9197 0.9451; 0.3290 0.9983 0.1911; 0.4999 0.2504 0.1898; 0.3333 0.1666 0.4402; 0.4999 0.4172 0.4392; 0.3320 0.9990 0.6892; 0.5001 0.2502 0.6901; 0.3334 0.1665 0.9392; 0.4999 0.4178 0.9402; 0.3306 0.5008 0.1905; 0.4999 0.7495 0.1893; 0.3324 0.6673 0.4395; 0.5001 0.9167 0.4397; 0.3328 0.5001 0.6895; 0.5001 0.7498 0.6897; 0.3320 0.6675 0.9397; 0.5001 0.9171 0.9396; 0.6710 0.9986 0.1913; 0.8380 0.2446 0.1909; 0.6666 0.1666 0.4401; 0.8338 0.4155 0.4396; 0.6684 0.9991 0.6890; 0.8354 0.2487 0.6891; 0.6664 0.1665 0.9392; 0.8335 0.4152 0.9397; 0.6693 0.5004 0.1905; 0.8358 0.7562 0.1909; 0.6676 0.6672 0.4394; 0.8357 0.9184 0.4330; 0.6673 0.5001 0.6894; 0.8336 0.7524 0.6890; 0.6679 0.6674 0.9397; 0.8383 0.9197 0.9450"}}, "run_times": ["one phase's search with PET-MAD, and its r²SCAN+rVV10 relaxations in our DFT code, 3 runs (96 atoms): 55 to 68 s each on 4 vCPUs (AMD EPYC).", "r²SCAN+rVV10 single points in our DFT code with a vacancy on each distinct site, and relaxations with steps from PET-MAD, 3 runs (95 atoms): 81 to 403 s each on 8 vCPUs (AMD EPYC, Intel Xeon).", "one route's r²SCAN+rVV10 relaxations and elastic bands in our DFT code, with starts and steps from PET-MAD (95 atoms): 456 s on 8 vCPUs (AMD EPYC).", "r²SCAN+rVV10 single points in our DFT code, with a search for lower electronic states and Bader charges (95 atoms): 1,067 s on 8 vCPUs (Intel Xeon).", "the phases, bands and saddle relaxed again in r²SCAN, in our DFT code, with steps from PET-MAD (95 atoms): 634 s on 8 vCPUs (Intel Xeon).", "r²SCAN single points in our DFT code, with a search for lower electronic states (95 atoms): 336 s on 8 vCPUs (Intel Xeon).", "the phases, bands and saddle relaxed again in PBEsol, in our DFT code, with steps from PET-MAD (95 atoms): 444 s on 8 vCPUs (Intel Xeon).", "PBEsol single points in our DFT code, with a search for lower electronic states (95 atoms): 247 s on 8 vCPUs (Intel Xeon).", "the phases, bands and saddle relaxed again in LDA, in our DFT code, with steps from PET-MAD (95 atoms): 322 s on 8 vCPUs (Intel Xeon).", "LDA single points in our DFT code, with a search for lower electronic states (95 atoms): 113 s on 8 vCPUs (Intel Xeon).", "HSE06 single points in our DFT code, with a search for lower electronic states (95 atoms): 3,504 s on 16 vCPUs (AMD EPYC)."]}